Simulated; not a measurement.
{"step": "SiF3N(CH3)2* → N(CH3)2* + SiF3*", "face": "δ-Ni₂Si(100)", "about": "Part of a network of reactions for the thermal atomic layer deposition of Ni2Si on itself. The slab was cut from the crystal at rev-vdW-DF2's lattice (a = 5.016, b = 3.715, c = 7.040 Å), and is 6.9 Å thick, with its lowest 44% of atoms held and Ni outermost. In rev-vdW-DF2 it had the lowest surface energy, by only 1 to 3%, of 57 endings of 9 low-index faces that aren't polar, each in its smallest cell, at chemical potentials midway between those of the film's equilibria with its two neighbouring solids. In rev-vdW-DF2's tests of this slab with Cl, CO and an adatom, a finer k-mesh than the energies' moved an energy of adsorption by up to 0.007 eV (0.5%), a wider cell (where the site was the same) by 0.009 eV (0.7%), and more held layers by 0.07 eV (5.0%), where the percentages are of those energies' mean size. The film is taken to be this form of the crystal, though it may grow in another, or be amorphous.", "method": "Plane-wave PAW DFT in our DFT code. rev-vdW-DF2 made the structures and vibrations, from starts that learned potentials proposed, and r²SCAN+rVV10, optB88-vdW and RPBE are single points on those structures. optB88-vdW is close kin to rev-vdW-DF2, so their agreement shows little, and RPBE has no dispersion, so it binds large fragments too weakly. A star marks what is adsorbed. Each fragment is alone in its cell on a clean face, where a film that grows is crowded and rough. Energies are electronic, with no zero-point energy unless they say so. The slab is Ni48Si24, with its lowest 32 atoms held, in a cell of 1.05 nm² by 25 Å, with a dipole correction. Its k-mesh is 2×2 shifted for structures and 3×3 for energies, which are extrapolated from a Gaussian smearing of 0.2 eV. Each energy had a search for lower electronic states. rev-vdW-DF2's also tested for a magnet, and the other methods have spin only where it found one. Wavenumbers are with the slab held still, so by the reduced mass the stretch of a bond to one of its atoms is too low, by up to about half where that atom is much the lighter. Reactants and products are each at their lowest found, and apart, from runs that aren't among those timed here. For a metal complex that any cycle doses, a whole silane, H2, O2, O3 and N2O, that is only among the forms in which it lands from the gas. Free molecules and solids were relaxed in rev-vdW-DF2 too, in cells and meshes of their own, and each method has one cutoff for them and the slab. Atoms count as bonded within 1.22 times the sum of their covalent radii plus 0.1 Å, and hollows of different stacking aren't told apart.", "search": "The learned potential PET-MAD began 18 scans and 40 guesses with the bonds half made, and refined the lowest, which it also tried at 24 other places. Another learned potential climbed from 32 copies of the lowest tops. DFT tried 3 of the lowest paths, and a lower one may exist. Moves between sites and conformers are taken to be faster than the step. One calculator jumped between all these structures, which is the likely cause of any warning on its trajectory's energy.", "known_errors": ["Against 15 barriers of small molecules on Ru, Rh, Ir and NiAl, derived from measurements (three are those of functionals that match molecular beams, one of them RPBE), the mean absolute error was 0.41 eV (46% of the mean size) in rev-vdW-DF2, 0.50 (55%) in r²SCAN+rVV10, 0.35 (39%) in optB88-vdW and 0.16 (18%) in RPBE. On average rev-vdW-DF2 put the 7 from the gas 0.56 eV (77%) too low, the 5 splittings on the surface 0.29 eV (31%) too low and the 3 recombinations 0.28 eV (22%) too high. In rev-vdW-DF2, 29 differences between them of over 0.2 eV (0.87 on average) were 58% off, and 86% had the right sign. So rev-vdW-DF2 missed our pass mark (0.2 eV and 25%, with differences under 50% off and 85% right in sign). RPBE met it. Trends between faces are barely tested. No measured case had a halogen, a precursor or a large ligand, or was on Mo or a silicide.", "A random 162 steps were searched again on PET-MAD alone, about three times as hard and from another seed. In rev-vdW-DF2 its top was over 0.1 eV lower (about 14% of a typical barrier) in 24, and that much higher in 11. Only 10 of the lower ones were converged saddles that lead to the products, and those were at most 0.5 eV lower.", "As a test of the program alone, VASP made r²SCAN+rVV10 single points on the same structures for 1099 steps of smaller fragments without spin. Its barriers differed from our DFT code's by a mean 0.004 eV (0.6% of their mean size), and by at most 0.03."], "outcome": "The top is a saddle that was converged on DFT's forces, with a negative curvature along its mode. DFT relaxations from its two sides gave the structures before and after it. Those could stop at 0.05 eV/Å, so either may be a shelf and no true minimum. It's the highest point of a path of several stages, not all of which DFT followed.", "top_above_the_reactants_eV": {"rev-vdW-DF2": 0.94, "r²SCAN+rVV10": 0.99, "optB88-vdW": 1.01, "RPBE": 1.2, "range": "0.26 eV, 25% of their mean size (0.07 eV without RPBE)"}, "top_above_the_free_molecule_eV": {"rev-vdW-DF2": -0.16, "r²SCAN+rVV10": -0.37, "optB88-vdW": -0.17, "RPBE": 1.18, "range": "1.55 eV, 330% of their mean size (0.21 eV without RPBE)", "signs": "differ, but only by RPBE's"}, "reaction_energy_eV": {"rev-vdW-DF2": -0.13, "r²SCAN+rVV10": -0.08, "optB88-vdW": -0.08, "RPBE": 0.0, "range": "0.13 eV, of values near zero (0.05 eV without RPBE)", "signs": "too near zero to tell"}, "rates": {"about": "By transition-state theory, at kT/h over the highest in free energy of the top and the two sides, with no tunnelling, diffusion or count of equivalent paths. Where two fragments meet, a constant is per site, and is to be multiplied by both coverages. The adsorbate's atoms vibrate harmonically on a rigid slab, with imaginary modes and those under 50 cm⁻¹ raised to that, which understates the entropy of what is loosely bound.", "°C": [200, 300, 400], "forward": {"rev-vdW-DF2_zero_point_change_to_the_top_eV": -0.1, "rev-vdW-DF2_prefactor_over_the_top_at_300_°C_per_s": "1.2e+12", "log10_rate_constant_per_s": {"rev-vdW-DF2": [3.1, 4.7, 5.8], "r²SCAN+rVV10": [2.6, 4.3, 5.5], "optB88-vdW": [2.3, 4.1, 5.3], "RPBE": [0.3, 2.4, 3.8], "range": [2.8, 2.3, 2.0], "range_without_RPBE": [0.8, 0.6, 0.5]}}, "backward": {"rev-vdW-DF2_zero_point_change_to_the_top_eV": -0.06, "rev-vdW-DF2_prefactor_over_the_top_at_300_°C_per_s": "2.2e+12", "log10_rate_constant_per_s": {"rev-vdW-DF2": [1.5, 3.4, 4.8], "r²SCAN+rVV10": [1.6, 3.4, 4.8], "optB88-vdW": [1.3, 3.2, 4.6], "RPBE": [0.1, 2.3, 3.8], "range": [1.5, 1.1, 1.0], "range_without_RPBE": [0.3, 0.2, 0.2]}}, "from_the_gas": {"about": "Of an ideal gas that is trapped at every collision, and then either leaves or takes this step, on 15 sites a nm².", "collisions_per_site_and_s_at_10_Pa": [7100.0, 6500.0, 6000.0], "log10_chance_per_collision": {"rev-vdW-DF2": [-3.7, -4.0, -4.2], "r²SCAN+rVV10": [-1.5, -2.2, -2.6], "optB88-vdW": [-3.6, -3.9, -4.1], "RPBE": [-18.1, -15.8, -14.2], "range": [16.6, 13.6, 11.6], "range_without_RPBE": [2.2, 1.8, 1.6]}}}, "in_rev-vdW-DF2": {"apart": {"SiF3N(CH3)2*": "N to 1 Ni", "N(CH3)2*": "N to 1 Ni and 1 Si", "SiF3*": "Si to 1 Ni; F to 1 Ni"}, "along_the_path": {"before": {"eV_against_the_top_on_the_structures_mesh": -0.54, "parting_N5–Si10_Å": 1.83, "bonded": "N to 1 Ni; Si to 1 Ni; F to 1 Ni"}, "top": {"eV_against_the_top_on_the_structures_mesh": 0.0, "parting_N5–Si10_Å": 2.39, "bonded": "N to 1 Ni; Si to 1 Ni; F to 1 Ni"}, "after": {"eV_against_the_top_on_the_structures_mesh": -0.76, "parting_N5–Si10_Å": 3.21, "bonded": "N to 1 Ni and 1 Si; Si to 1 Ni; F to 1 Ni"}}, "at_the_top": {"bonds_to_the_slab_Å": {"N5–Ni(s)": [1.99], "Si10–Ni(s)": [2.18], "F11–Ni(s)": [2.21]}, "own_bonds_Å": {"C1–N5": 1.47, "N5–C6": 1.44, "C6–H8": 1.16, "Si10–F11": 1.67, "Si10–F12": 1.61, "Si10–F13": 1.61}, "bader_charge_e": -0.3, "bader_charges_e": {"C1": 0.32, "N5": -1.08, "C6": 0.35, "Si10": 2.59, "F11": -0.85, "F12": -0.85, "F13": -0.85}, "work_function_eV": {"clean": 4.95, "with_it": 5.07}, "d_band_centre_of_the_bonded_atoms_when_clean_eV": -1.33, "largest_move_of_a_slab_atom_Å": 0.19, "wavenumbers_cm-1": "244i 38 68 75 95 181 187 194 213 229 255 274 304 313 329 365 438 474 663 806 874 894 1000 1033 1082 1136 1192 1326 1379 1399 1409 1418 1437 2329 2858 2922 2939 2994 3056", "structure_Å": "C1 0.00 0.00 2.25; H2 -0.12 0.04 3.34; H3 -0.12 1.02 1.85; H4 1.03 -0.34 2.01; N5 -0.99 -0.91 1.66; C6 -0.87 -2.24 2.18; H7 -1.74 -2.86 1.95; H8 0.06 -2.78 1.75; H9 -0.70 -2.24 3.27; Si10 -3.15 0.02 2.05; F11 -4.63 0.78 1.94; F12 -2.42 1.14 2.94; F13 -3.53 -1.18 3.04; Ni(s) -2.25 -0.57 0.15; Ni(s) -4.89 1.87 0.04"}}, "notes": ["SiF3N(CH3)2* is taken as it lands from the gas, with no full bond from its Si to the slab. A form with one may be much lower, and may be the one in which it lands on another face."], "run_times": ["a search for a fragment's poses with the learned potential PET-MAD (85 atoms): 1,075 s on 16 vCPUs (Intel Xeon).", "a search for a step's saddles with the learned potential PET-MAD (85 atoms): 1,611 s on 16 vCPUs (AMD EPYC).", "rev-vdW-DF2 search for a saddle and its ends in our DFT code, with the learned potential PET-MAD choosing the steps (85 atoms): 8,385 s on 16 vCPUs (Intel Xeon).", "rev-vdW-DF2 relaxation of a slab in our DFT code (72 atoms): 23 s on 16 vCPUs (AMD EPYC).", "rev-vdW-DF2 single point on a slab in our DFT code, with a search for lower electronic states, 3 runs (72 to 85 atoms): 17 to 324 s each on 16 vCPUs (AMD EPYC).", "r²SCAN+rVV10 single point on a slab in our DFT code, with a search for lower electronic states, 2 runs (72 to 85 atoms): 100 to 148 s each on 16 vCPUs (AMD EPYC).", "optB88-vdW single point on a slab in our DFT code, with a search for lower electronic states, 2 runs (72 to 85 atoms): 37 to 51 s each on 16 vCPUs (AMD EPYC).", "RPBE single point on a slab in our DFT code, with a search for lower electronic states, 2 runs (72 to 85 atoms): 30 to 42 s each on 16 vCPUs (AMD EPYC).", "searches for saddles and their ends with a learned potential, and not DFT (85 atoms): 23 s on one shared H100.", "rev-vdW-DF2 force constants of an adsorbate by finite differences in our DFT code, 3 runs (85 atoms): 318 to 1,476 s each on 16 vCPUs (AMD EPYC, Intel Xeon)."]}